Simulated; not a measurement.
{"material": "5 layers of MoS₂, stacked as AbA BcB CbC BaB AcA", "series": ["5 layers of MoS₂: the stacking changes"], "method": "Plane-wave PAW DFT in VASP, with static nuclei and a dipole correction, for a free-standing stack. It's relaxed in r²SCAN+rVV10 at 380 eV and 12×12 k-points, and again in each of rev-vdW-DF2, optB86b-vdW and LDA, on that method's own lattice. The lattice is the lone layer's. HSE06-D3(BJ) gives single points on the r²SCAN+rVV10 structures, at 350 eV and 6×6 k-points. Levels are generalised Kohn–Sham ones, on the mesh and the lines of symmetry, or for HSE06 on its mesh and at the main method's edges and valleys. Spin–orbit coupling is left out unless it's named, and starts with spin were tried in r²SCAN+rVV10. Each layer's type of structure is assumed, and it may never have been made in that form. The stacking is chosen, and keeps its threefold symmetry. It needn't be the lowest. The FFT grids are set by hand, so that compared runs share them, and VASP warns wherever one is under its accurate size.", "definitions": "A stacking's letters are its planes' sites from the bottom, with capitals for the anions and a space between layers. Two layers are parallel if the sites run the same way from the first plane of each to its second. The binding energy is against the layers alone on the same lattice, per area of one interface, and a spacing is between the facing planes of atoms. The potential's step is the electrostatic potential in the vacuum above less that below, and so is positive where the dipole points up. An electron's vacuum level is that much higher below than above. The polarisation is the dipole per area, which is ε₀ times the step. The moved electrons are those that cross the middle of a gap as the layers are put together.", "known_errors": ["Against measurements, r²SCAN+rVV10's mean absolute error, as a share of their mean, is 16% for the steps of BN's and four dichalcogenides' parallel stacks of 2 to 6 layers (chiefly Wang et al., arXiv:2108.07659, and Cao et al., arXiv:2407.20303; 14 values, mostly too low; 18% in changes between like cases, with 13 of 16 the right way; mark met); 0.3% for hexagonal layers' lattice constants, against their bulk crystals' (11 values, mostly too high; 2.2% in changes between like cases, with 53 of 53 the right way; mark met); 1.6% for the distances between layers' middles, against their bulk crystals' (13 values, mostly too high; 3.4% in changes between like cases, with 67 of 67 the right way; mark met). The marks are our own, and were set beforehand.", "r²SCAN+rVV10's steps are 10% off measured ones in bilayers and 20% in thicker stacks, for BN and dichalcogenides. It puts MoS₂'s above those of WS₂, MoSe₂ and WSe₂, where the one study of all four puts it lowest.", "The LDA has no long-range dispersion. Its binding energies in an early sample of bilayers differ from r²SCAN+rVV10's by 34% (144 cases, mostly below, and 50% at worst).", "Band edges and gaps weren't checked against measurements. These methods' gaps, HSE06's included, are usually under a free layer's quasiparticle gap."], "layers": [{"layer": "MoS₂", "structure": "trigonal prismatic (H)", "r²SCAN+rVV10": {"own_lattice_constant_A": 3.171, "strain_percent": 0.0, "size_of_its_own_step_V": 0.0}}], "each_layer_against_the_one_below": ["parallel", "antiparallel", "parallel", "parallel"], "lattice_constant_A": {"r²SCAN+rVV10": 3.171, "rev-vdW-DF2": 3.163, "optB86b-vdW": 3.161, "LDA": 3.12}, "binding_energy_meV_per_A2": {"r²SCAN+rVV10": 22.19, "LDA": 12.66}, "spacings_from_the_bottom_A": {"r²SCAN+rVV10": [3.099, 3.111, 3.091, 3.1], "rev-vdW-DF2": [3.018, 3.041, 3.018, 3.018], "optB86b-vdW": [3.036, 3.058, 3.036, 3.036], "LDA": [2.893, 2.927, 2.897, 2.893]}, "potential's_step_mV": {"r²SCAN+rVV10": -167.9, "rev-vdW-DF2": -188.9, "optB86b-vdW": -178.1, "LDA": -250.3, "HSE06-D3(BJ)": -153.6}, "methods_agree_on_its_sign": "yes", "polarisation_pC_per_m": {"r²SCAN+rVV10": -1.487, "rev-vdW-DF2": -1.673, "optB86b-vdW": -1.577, "LDA": -2.216, "HSE06-D3(BJ)": -1.36}, "rise_of_the_mean_potential_at_the_atoms_from_each_layer_to_the_next_mV": {"r²SCAN+rVV10": [-47.3, -0.7, -55.8, -62.8], "rev-vdW-DF2": [-53.0, -1.2, -61.7, -71.2], "rev-vdW-DF2 with spin–orbit coupling": [-52.9, -1.2, -61.6, -71.1], "optB86b-vdW": [-50.4, -1.1, -58.2, -66.6], "LDA": [-68.8, -1.9, -80.7, -96.0], "HSE06": [-43.7, -0.6, -51.0, -57.2]}, "electrons_moved_up_across_each_gap_1e12_per_cm2": {"r²SCAN+rVV10": [1.69, -0.05, 1.77, 1.79]}, "gap_eV": {"r²SCAN+rVV10": 1.052, "rev-vdW-DF2": 0.917, "rev-vdW-DF2 with spin–orbit coupling": 0.908, "optB86b-vdW": 0.953, "LDA": 0.768, "HSE06": 1.467}, "valence_and_conduction_edges_against_the_vacuum_above_eV": {"r²SCAN+rVV10": [-5.603, -4.551], "rev-vdW-DF2": [-5.622, -4.705], "rev-vdW-DF2 with spin–orbit coupling": [-5.619, -4.711], "optB86b-vdW": [-5.59, -4.638], "LDA": [-5.536, -4.768], "HSE06": [-5.835, -4.368]}, "their_places": {"r²SCAN+rVV10": ["Γ, with 2%, 11%, 30%, 42% and 15% on the layers from the bottom", "K, with 100%, 0%, 0%, 0% and 0% on the layers from the bottom"], "rev-vdW-DF2 with spin–orbit coupling": ["Γ, with 1%, 9%, 28%, 45% and 17% on the layers from the bottom", "0.53 of the way from Γ to K, with 24%, 39%, 28%, 8% and 1% on the layers from the bottom"], "HSE06": ["Γ, with 2%, 12%, 31%, 41% and 14% on the layers from the bottom", "K, with 100%, 0%, 0%, 0% and 0% on the layers from the bottom"]}, "r²SCAN+rVV10_structure": {"cell_A": [[2.7463, -1.5856, 0.0], [2.7463, 1.5856, 0.0], [0.0, 0.0, 43.0]], "fractional_positions": {"S": "0.0000 0.0000 0.1745; 0.0000 0.0000 0.2470; 0.3333 0.3333 0.3191; 0.3333 0.3333 0.3916; 0.6667 0.6667 0.4639; 0.6667 0.6667 0.5364; 0.3333 0.3333 0.6083; 0.3333 0.3333 0.6808; 0.0000 0.0000 0.7529; 0.0000 0.0000 0.8254", "Mo": "0.3333 0.3333 0.2108; 0.6667 0.6667 0.3553; 0.3333 0.3333 0.5002; 0.0000 0.0000 0.6445; 0.6667 0.6667 0.7891"}}, "run_times": ["r²SCAN+rVV10 relaxation in VASP, 3 runs (3 atoms): 91 to 119 s each on 8 vCPUs (AMD EPYC).", "r²SCAN+rVV10 relaxation in VASP (15 atoms): 852 s on 16 vCPUs (Intel Xeon).", "r²SCAN+rVV10 single point and bands in VASP (15 atoms): 511 s on 32 vCPUs (AMD EPYC).", "rev-vdW-DF2 relaxation in VASP, 3 runs (3 to 15 atoms): 71 to 548 s each on 8 vCPUs (AMD EPYC).", "rev-vdW-DF2 single point and bands in VASP (15 atoms): 340 s on 16 vCPUs (AMD EPYC).", "rev-vdW-DF2 single point and bands with spin–orbit coupling in VASP (15 atoms): 934 s on 32 vCPUs (AMD EPYC).", "optB86b-vdW relaxation in VASP, 3 runs (3 to 15 atoms): 59 to 640 s each on 8 vCPUs (AMD EPYC, Intel Xeon).", "optB86b-vdW single point and bands in VASP (15 atoms): 148 s on 16 vCPUs (Intel Xeon).", "LDA relaxation in VASP, 3 runs (3 to 15 atoms): 29 to 681 s each on 8 vCPUs (AMD EPYC).", "LDA single point and bands in VASP (15 atoms): 229 s on 16 vCPUs (AMD EPYC).", "r²SCAN+rVV10 single points with spin in VASP (15 atoms): 944 s on 16 vCPUs (AMD EPYC).", "r²SCAN+rVV10 single points of the layers, together and alone, in VASP (15 atoms): 486 s on 16 vCPUs (Intel Xeon).", "HSE06-D3(BJ) single point in VASP (15 atoms): 1,694 s on 32 vCPUs (AMD EPYC)."]}